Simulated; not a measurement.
{"formula": "ZrCo6Ga6", "space_group": "Immm", "property": "Bader charges", "method": {"name": "r²SCAN, with Bader's analysis of the density", "program": "our DFT code", "known_error": "In our tests on over 100 crystals, our DFT code's and VASP's mean charges of an element differed by 0.01 e in the median, and by about 0.3 e at most, in perchlorates, where our DFT code's match a calculation with all the electrons."}, "notes": ["Sites are numbered by element in the order of the structure's list, and are given only where an element's atoms differ by 0.05 e or more.", "A Bader charge is not an oxidation state: in a salt it's usually smaller, and in an alloy it also counts how the atoms share the space.", "Our own script averages the atoms' charges, and gives any maximum of the density on a bond between two like atoms of a non-metal or metalloid to those atoms.", "Electrons between the atoms, as in an electride, count as an atom's unless the density has a maximum there.", "The remaining notes are on the crystal's structure and ground state.", "r²SCAN can give a metal moments that are too large, or that the real one lacks, and can choose the wrong order."], "values": {"mean_charges_e": {"Zr": 1.58, "Co": -0.22, "Ga": -0.04}, "charges_of_unlike_sites_e": {"Ga1": -0.04, "Ga2": 0.04, "Ga3": -0.13}, "mean_basin_volumes_Å3": {"Zr": 14.2, "Co": 12.3, "Ga": 14.3}}, "structure": {"cell": {"a": 4.936, "b": 8.322, "c": 8.453}, "sites": [["Zr", "2a", 0, 0, 0], ["Co", "4h", 0, 0.2614, 0.5], ["Co", "8k", 0.25, 0.25, 0.25], ["Ga", "4g", 0, 0.3401, 0], ["Ga", "4i", 0, 0, 0.3443], ["Ga", "4j", 0.5, 0, 0.1844]], "relaxed_in": "r²SCAN", "starting_structure": "a calculated one from the Alexandria database"}, "ground_state": {"method": "r²SCAN", "program": "our DFT code", "energy_above_hull_meV_per_atom": 0, "magnetic_order": "antiferromagnetic"}, "run_times": {"this_property": ["Our DFT code, r²SCAN single point with Bader charges (26 atoms, 250 k-points, spin-polarised): 79 s on 16 vCPUs (AMD EPYC)."]}}